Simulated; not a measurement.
{"subject": "Diffusion of one Pt adatom on Rh(111)", "series": ["Adatoms on Rh(111), in which the adatom changes", "Pt adatoms on metals' close-packed faces, in which the substrate's metal changes"], "substrate": "The cell has Rh₆₄ and one adatom, in 10.69 × 10.69 Å at 60°, and is 22.1 Å high. It was cut from the fcc crystal (a = 3.780 Å in PBEsol), with close-packed rows along x, and its lowest 32 atoms are held. The clean slab was relaxed in each semilocal method, also from one random shake, which found nothing lower by over 0.02 eV. No other reconstruction was tried, whatever the real face does.", "method": {"PBEsol": "Plane-wave PAW in the DFT code, with a cutoff of 420 eV (the middle of a smooth one), 3 × 3 k-points centred on Γ, Gaussian smearing of 0.15 eV extrapolated to zero, and a dipole correction. Sites and saddles were run without spin, unless a test of each found a lower magnetic state. Each site and saddle is converged to 0.03 eV/Å on DFT's own forces, and each saddle's DFT curvature along its path is negative or nearly zero, unless a doubt says otherwise. Forces had an SCF tolerance of 1e-6 eV an atom, which is looser than the default. Each energy had the default, and the program's search for lower electronic states. In a magnetic slab that search keeps the order of the slab's moments.", "r²SCAN+rVV10": "Converged in the same way at its own lattice constant (+0.2%), with a cutoff of 570 eV. Its points began at PBEsol's, and it had no search of its own for other sites or paths.", "RPBE": "Converged in the same way at its own lattice constant (+1.9%), with a cutoff of 420 eV. Its points began at PBEsol's, and it had no search of its own for other sites or paths.", "search": "The learned potential PET-MAD-S v1.6.0, corrected to this case's 10 PBEsol points, proposed the structures. From 6 unlike places it found 2 sites and traced 2 paths between sites, and 4 exchanges with one surface atom, of which DFT followed the lowest if it came within about 0.6 eV of the hops. Every energy here is DFT's, but which sites a saddle joins, and the stability of each point in other directions, rest on that corrected potential. An exchange that DFT didn't follow can still end far below the adatom's lowest site.", "left_out": "The energies have no zero-point or thermal part, and no spin–orbit coupling. The cell is neutral, and the surface has no defects but those named."}, "known_errors": ["Against 87 measured barriers on flat faces, mostly of metals, r²SCAN+rVV10's median error is 26% (0.08 eV), more often too high than too low, which misses our mark of 20%. Between cases that share an adatom or a substrate and differ by over 0.1 eV, it has the right order in 169 of 186 pairs, with a mean error of 47% of the mean difference. The measurements have errors too, and those of different laboratories sometimes differ severalfold. On the 67 that all three have, the median errors are 25% in r²SCAN+rVV10, 26% in PBEsol and 19% in RPBE.", "Against 26 measured adsorption energies of metal atoms, nearly all on metals, r²SCAN+rVV10's median error is 26% (0.53 eV; always guessing the measured median gives 15%), and it binds too strongly in 21. That misses our mark of 10%.", "A harder search from other starts, begun on another potential, was made for 24 random cases of this sort. It changed none of 31 barriers by over 0.03 eV, and 2 more had a value in only one of the searches. Rearranged structures are only met by chance, and it met one over 0.1 eV below the usual search's lowest in 1 of those cases. In one its lowest site was 1.6 eV (20%) higher.", "In 15 random cases on flat metals, two more layers with a finer k-mesh and more vacuum changed barriers by a mean of 0.01 eV (2% of their mean size) and at most 0.03 eV, and adsorption energies by a mean of 0.04 eV (1% or less of their mean size) and at most 0.14 eV. In 1 case the larger cell gave no barrier. In one more the two cells' lowest sites were unlike structures, 2.8 eV apart.", "In 11 random cases on flat metals, a wider cell changed barriers by a mean of 0.01 eV (3% of their mean size) and at most 0.07 eV, and adsorption energies by a mean of 0.04 eV (1% of their mean size) and at most 0.11 eV. In one more the two cells' lowest sites were unlike structures, 1.1 eV apart."], "meanings": "An adsorption energy is from the clean slab and the free atom, and is negative where the atom binds. A barrier for hopping is the highest saddle on the lowest route that was found from the adatom's lowest site to a copy of it, less that site's energy. A structure counts as rearranged, and not as a site, if an atom of the slab has left its place, or if the adatom lies over 2 Å below where it would touch the slab from above (by covalent radii).", "doubts": ["Some of these results are doubtful; see the notes after them."], "energies_eV": {"barrier for hopping, in the easiest direction": {"PBEsol": 0.191, "r²SCAN+rVV10": 0.2, "RPBE": 0.173}, "adsorption energy": {"PBEsol": -5.228, "r²SCAN+rVV10": -4.956, "RPBE": -4.05}}, "agreement_between_methods": ["The barrier for hopping spans 0.027 eV among these 3 methods, or 14% of their mean size.", "The adsorption energy spans 1.178 eV among these 3 methods, or 25% of their mean size.", "They agree on the sign of each energy that more than one of them gives."], "rates_per_second": {"about": "At 25, 100, 250 and 400 °C, for crossing one copy of that saddle from the site that its barrier counts from, by transition-state theory with no tunnelling or recrossing. Every method takes PBEsol's prefactors, which treat the adatom alone, on a held slab, as a quantum harmonic oscillator. The prefactors haven't been checked against measurements, and an error of 0.1 eV in a barrier changes a rate 49-fold at 25 °C and 5.6-fold at 400 °C.", "hopping, in the easiest direction": {"prefactor": "1.5e12, 1.5e12, 1.5e12, 1.5e12 (from vibrations of 1.9, 1.9 and 4.4 THz at the site, and 2.6 and 4.4 THz across the saddle)", "note": "The barrier is under 3 kT from 400 °C in RPBE. The motion is then no longer by separate hops, and the rate is only a scale.", "PBEsol": "8.8e8, 3.9e9, 2.1e10, 5.5e10", "r²SCAN+rVV10": "6.2e8, 3.0e9, 1.8e10, 4.7e10", "RPBE": "1.8e9, 6.8e9, 3.2e10, 7.5e10", "fastest_over_slowest": "2.9, 2.3, 1.8, 1.6"}}, "routes_in_PBEsol": {"barrier for hopping, in the easiest direction": "Routes of this height span the whole plane. On the corrected potential one of them has 2 moves, of 1.5 and 1.5 Å, and advances by (-1.3, -2.3) Å."}, "sites_and_saddles_in_PBEsol": {"lowest site": {"place": "an fcc hollow (above no atom of the second layer)", "nearest_neighbours_A": "3 Rh at 2.53", "height_over_the_clean_slab's_outermost_atom_A": 2.01, "most_displaced_atom_of_the_slab": "Rh, by 0.04 Å", "adatom's_Bader_charge_e": -0.21, "adatom's_Hirshfeld_moment_muB": 0.0, "change_in_the_work_function_eV": -0.25, "atoms_around_the_adatom_A": "Pt 0.00 0.00 0.00; Rh 0.00 1.57 -1.98; Rh 1.36 -0.79 -1.98; Rh -1.37 -0.79 -1.98; Rh 2.68 1.55 -1.99; Rh -2.68 1.55 -1.99; Rh 0.00 -3.10 -1.99"}, "saddle of the hop": {"energy_over_the_lowest_site_eV": 0.191, "place": "a bridge", "nearest_neighbours_A": "2 Rh at 2.46", "height_over_the_clean_slab's_outermost_atom_A": 1.99, "most_displaced_atom_of_the_slab": "Rh, by 0.09 Å", "adatom's_Bader_charge_e": -0.22, "adatom's_Hirshfeld_moment_muB": 0.0, "change_in_the_work_function_eV": -0.23, "adatom's_rough_share_of_the_motion_along_the_path": 0.96, "atoms_around_the_adatom_A": "Pt 0.00 0.00 0.00; Rh -0.68 -1.25 -2.01; Rh 0.74 1.21 -2.01; Rh -1.94 1.12 -1.93; Rh 2.00 -1.15 -1.94; Rh -3.33 -1.18 -1.99; Rh -0.65 3.48 -1.99; Rh 0.70 -3.51 -1.99; Rh 3.39 1.15 -1.99"}, "other site 1": {"energy_over_the_lowest_site_eV": 0.056, "place": "an hcp hollow (above an atom of the second layer)", "nearest_neighbours_A": "3 Rh at 2.53", "height_over_the_clean_slab's_outermost_atom_A": 2.0, "most_displaced_atom_of_the_slab": "Rh, by 0.04 Å", "adatom's_Bader_charge_e": -0.21, "adatom's_Hirshfeld_moment_muB": 0.0, "change_in_the_work_function_eV": -0.25, "atoms_around_the_adatom_A": "Pt 0.00 0.00 0.00; Rh -1.37 0.79 -1.97; Rh 0.00 -1.58 -1.97; Rh 1.37 0.79 -1.97; Rh -2.68 -1.55 -1.99; Rh 0.00 3.10 -1.99; Rh 2.68 -1.55 -1.99; Rh 0.00 0.00 -4.16"}}, "clean_surface": {"work_function_eV": {"PBEsol": 5.29, "r²SCAN+rVV10": 5.21, "RPBE": 4.95}, "top_layer's_d_band_centre_from_the_Fermi_level_eV": {"PBEsol": {"Rh": -1.87}}, "largest_Hirshfeld_moment_of_an_atom_muB": {"PBEsol": 0.0, "r²SCAN+rVV10": 0.5, "RPBE": 0.0}}, "free_atom": {"moment_muB": {"PBEsol": 2.0, "r²SCAN+rVV10": 2.0, "RPBE": 2.0}, "has_fractional_occupations_in": ["PBEsol"]}, "notes_on_the_results": {"doubts": ["The clean slab is magnetic in r²SCAN+rVV10 (up to 0.50 μB on an atom), but not in PBEsol and RPBE. That magnetism may be an error of the functional, which its values then carry."]}, "run_times": ["r²SCAN+rVV10 relaxation of a bulk metal in the DFT code (1 atoms): 9 s on 8 vCPUs (AMD EPYC).", "r²SCAN+rVV10 relaxation of a clean slab (64 atoms): 1,197 s on 16 vCPUs (AMD EPYC).", "PBEsol relaxation of a bulk metal in the DFT code (1 atoms): 8 s on 8 vCPUs (AMD EPYC).", "PBEsol relaxation of a clean slab, 2 runs (64 atoms): 31 to 162 s each on 16 vCPUs (AMD EPYC).", "search for sites and paths on the learned potential PET-MAD-S v1.6.0 (65 atoms): 259 s on 8 vCPUs (AMD EPYC).", "PBEsol single points that steer the search in the DFT code, 3 runs (65 atoms): 36 to 325 s each on 16 vCPUs (AMD EPYC, AMD EPYC 9755, Intel Xeon).", "search for sites and paths on the learned potential PET-MAD-S v1.6.0, corrected to the DFT points so far, 3 runs (65 atoms): 95 to 277 s each on 8 vCPUs (AMD EPYC).", "PBEsol points that settle a minimum, and its search for lower states, in the DFT code, 2 runs (65 atoms): 277 to 433 s each on 16 vCPUs (AMD EPYC, Intel Xeon).", "PBEsol points that settle a saddle, and its search for lower states, in the DFT code (65 atoms): 359 s on 16 vCPUs (AMD EPYC).", "PBEsol single point of a clean slab, with the search for lower states, in the DFT code (64 atoms): 168 s on 16 vCPUs (AMD EPYC).", "PBEsol states of a free atom in the DFT code (1 atoms): 16 s on 8 vCPUs (AMD EPYC).", "PBEsol single points for the adatom's vibrations in the DFT code, 2 runs (65 atoms): 227 to 255 s each on 16 vCPUs (AMD EPYC 9755, Intel Xeon Platinum 8488C).", "r²SCAN+rVV10 single point of a clean slab, with the search for lower states, in the DFT code (64 atoms): 729 s on 16 vCPUs (Intel Xeon).", "r²SCAN+rVV10 states of a free atom in the DFT code (1 atoms): 323 s on 8 vCPUs (AMD EPYC).", "r²SCAN+rVV10 points that settle a minimum, and its search for lower states, in the DFT code, 2 runs (65 atoms): 670 to 2,396 s each on 16 vCPUs (AMD EPYC, Intel Xeon).", "r²SCAN+rVV10 points that settle a saddle, and its search for lower states, in the DFT code (65 atoms): 754 s on 16 vCPUs (AMD EPYC).", "RPBE relaxation of a bulk metal in the DFT code (1 atoms): 8 s on 8 vCPUs (AMD EPYC).", "RPBE relaxation of a clean slab, 2 runs (64 atoms): 42 to 255 s each on 16 vCPUs (AMD EPYC).", "RPBE single point of a clean slab, with the search for lower states, in the DFT code (64 atoms): 211 s on 16 vCPUs (AMD EPYC).", "RPBE states of a free atom in the DFT code (1 atoms): 24 s on 8 vCPUs (AMD EPYC).", "RPBE points that settle a minimum, and its search for lower states, in the DFT code, 2 runs (65 atoms): 255 to 291 s each on 16 vCPUs (AMD EPYC).", "RPBE points that settle a saddle, and its search for lower states, in the DFT code (65 atoms): 302 s on 16 vCPUs (AMD EPYC)."]}